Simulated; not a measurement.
{"material": "amorphous Ga₂Mg₂O₅ on GaN", "family": "amorphous insulators on GaN and silicon carbide", "design": {"channel": "GaN", "host": "Mg", "guest": "Ga", "share": 0.5, "nitrogen": 0}, "what": "one cell of amorphous Ga₂Mg₂O₅", "formula": "Ga28Mg28O70", "method": "Quenched from the melt with the learned potential PET-MAD, which also gave the vibrations, and relaxed with its cell in r²SCAN (our DFT code). The gap with vibrations is from one snapshot, so its difference from the gap at rest is noisy. A gap is at Γ. It passes over one filled level for every 20 anions, and up to as many empty ones that are spread over fewer than ten atoms. The optical permittivity is from r²SCAN in VASP.", "check_against_measurements": {"summary": "Barriers for holes were compared with 18 photoemission values from three groups, mostly of simple oxides on GaN. A change of insulator within one group's values was 0.63 eV off, against 1.03 eV for predicting no change, but among the metal oxides alone it was hardly better than predicting no change. Barriers for electrons failed the same check (1.6 eV off, no better than no change), and oxynitrides, the interface's own dipole and the other properties are unchecked.", "properties": {"barrier for holes": {"bar": "missed, with an error in a change of 0.63 eV, where 0.5 was allowed and predicting no change gives 1.03", "least_change_taken_as_resolved": "0.65 eV"}}, "failed": {"barrier for electrons": "an error in a change of 1.63 eV, against a bar of 0.50 and 1.60 for predicting no change"}}, "caveats": ["The hybrid's gaps of these glasses can miss those of real films by about 2 eV either way. Silica's is 9.9 eV against a measured 8.9 (Afanas'ev and Stesmans, 2000), and MgO's barriers on GaN are 2.3 eV for holes and 0.1 for electrons, against a measured 1.2 and 2.8 (Supardan and colleagues, 2019)."], "caution": "Some of these results are doubtful; see the notes after them.", "quench_ps": 14.7, "partly_crystallised": false, "density_g_cm3": 4.033, "optical_permittivity_zz": 3.078, "gap_ev": {"r2scan": 3.021, "hse06": 4.111, "dielectric_dependent_pbe0": 5.579, "dielectric_dependent_pbe0_with_vibrations": 5.209}, "cations": {"Ga": {"anions_around": 4.143, "median_bond_angstrom": 1.861}, "Mg": {"anions_around": 4.75, "median_bond_angstrom": 2.044}}, "largest_force_left_ev_angstrom": 0.015, "structure_from_learned_potential": {"lattice_angstrom": [[11.558, 0.0, 0.0], [0.0, 11.558, 0.0], [0.0, 0.0, 11.558]], "sites_fractional": [["O", 0.2746, 0.029, 0.2812], ["Mg", 0.0955, 0.3005, 0.2943], ["O", 0.0667, 0.4079, 0.605], ["Ga", 0.1387, 0.2628, 0.5817], ["O", 0.1223, 0.6403, 0.469], ["O", 0.7168, 0.4752, 0.8363], ["O", 0.1308, 0.8282, 0.2439], ["O", 0.4279, 0.1081, 0.7576], ["Ga", 0.4472, 0.5347, 0.3076], ["Ga", 0.8627, 0.9003, 0.4889], ["O", 0.0736, 0.4628, 0.3325], ["O", 0.1367, 0.3282, 0.922], ["O", 0.964, 0.4367, 0.0954], ["O", 0.7615, 0.7116, 0.8338], ["Mg", 0.3876, 0.5148, 0.6597], ["O", 0.519, 0.8961, 0.5292], ["Ga", 0.6991, 0.3162, 0.9095], ["O", 0.1836, 0.2472, 0.1674], ["Ga", 0.3763, 0.1216, 0.6056], ["Ga", 0.6674, 0.4226, 0.6888], ["Ga", 0.8375, 0.5687, 0.8923], ["Mg", 0.8432, 0.1029, 0.0107], ["Mg", 0.7952, 0.7031, 0.3402], ["Mg", 0.8744, 0.8504, 0.959], ["Ga", 0.5819, 0.1421, 0.7812], ["Ga", 0.2817, 0.8718, 0.2985], ["O", 0.0295, 0.9032, 0.4922], ["Ga", 0.0247, 0.9168, 0.3273], ["Mg", 0.6083, 0.8544, 0.6631], ["Ga", 0.6131, 0.9404, 0.9708], ["O", 0.6878, 0.1073, 0.6673], ["O", 0.4821, 0.3901, 0.3546], ["O", 0.2748, 0.0091, 0.565], ["O", 0.9596, 0.466, 0.8427], ["Ga", 0.5978, 0.6081, 0.5096], ["O", 0.9438, 0.6397, 0.6958], ["O", 0.1967, 0.2619, 0.4279], ["O", 0.1865, 0.0572, 0.8143], ["O", 0.8234, 0.0496, 0.4704], ["Ga", 0.1373, 0.483, 0.4763], ["Mg", 0.6507, 0.4061, 0.3865], ["O", 0.1894, 0.6429, 0.8498], ["O", 0.1231, 0.6407, 0.1205], ["O", 0.6464, 0.6928, 0.6332], ["Ga", 0.0957, 0.0116, 0.9372], ["Ga", 0.5294, 0.1692, 0.3328], ["Mg", 0.5394, 0.7437, 0.1722], ["Mg", 0.9075, 0.4491, 0.2726], ["O", 0.014, 0.0905, 0.0449], ["Mg", 0.1979, 0.0847, 0.4209], ["O", 0.74, 0.398, 0.2294], ["O", 0.0515, 0.8562, 0.9484], ["O", 0.873, 0.8749, 0.3116], ["Mg", 0.3602, 0.3292, 0.4611], ["O", 0.4603, 0.1813, 0.4834], ["Mg", 0.0932, 0.6416, 0.2978], ["O", 0.4893, 0.5998, 0.886], ["O", 0.2959, 0.5829, 0.28], ["Mg", 0.2033, 0.4818, 0.8737], ["Mg", 0.0432, 0.7248, 0.8341], ["O", 0.935, 0.6732, 0.9663], ["Mg", 0.3022, 0.6485, 0.4651], ["Ga", 0.4146, 0.7348, 0.9377], ["Mg", 0.0374, 0.745, 0.5628], ["O", 0.0557, 0.1324, 0.5749], ["O", 0.7724, 0.1214, 0.1686], ["O", 0.5957, 0.3068, 0.7759], ["O", 0.2856, 0.2522, 0.6387], ["Ga", 0.7742, 0.0011, 0.7526], ["O", 0.235, 0.9813, 0.045], ["O", 0.6265, 0.9415, 0.8101], ["O", 0.2792, 0.8082, 0.4347], ["O", 0.3713, 0.2488, 0.962], ["O", 0.609, 0.0255, 0.3486], ["O", 0.5863, 0.3666, 0.0197], ["Mg", 0.1258, 0.9925, 0.6579], ["O", 0.7496, 0.9247, 0.0517], ["O", 0.9178, 0.6225, 0.2466], ["O", 0.7293, 0.5812, 0.0315], ["Ga", 0.248, 0.3073, 0.0444], ["Ga", 0.9816, 0.35, 0.9611], ["O", 0.3496, 0.6909, 0.6341], ["O", 0.6557, 0.8003, 0.2864], ["Ga", 0.6354, 0.6548, 0.9191], ["O", 0.3579, 0.8383, 0.8319], ["O", 0.2939, 0.4781, 0.5145], ["O", 0.922, 0.2813, 0.3328], ["O", 0.8477, 0.2685, 0.946], ["Mg", 0.3014, 0.2524, 0.8063], ["Ga", 0.7833, 0.2389, 0.2641], ["Ga", 0.5447, 0.8808, 0.3715], ["O", 0.1214, 0.8184, 0.6987], ["Mg", 0.3601, 0.8589, 0.563], ["Ga", 0.9724, 0.5961, 0.0992], ["Ga", 0.649, 0.4748, 0.1224], ["Ga", 0.8028, 0.7148, 0.6569], ["O", 0.6717, 0.2385, 0.3864], ["O", 0.7048, 0.5634, 0.4035], ["O", 0.4763, 0.0133, 0.0051], ["Mg", 0.4456, 0.429, 0.9255], ["Ga", 0.2549, 0.7436, 0.748], ["O", 0.8061, 0.4197, 0.6139], ["O", 0.8626, 0.7365, 0.5015], ["Ga", 0.9375, 0.4716, 0.6809], ["O", 0.8797, 0.9996, 0.8627], ["O", 0.4362, 0.865, 0.2449], ["Mg", 0.7432, 0.9605, 0.2291], ["Mg", 0.3883, 0.0193, 0.1524], ["O", 0.6495, 0.1524, 0.928], ["Ga", 0.2731, 0.5873, 0.1239], ["Mg", 0.1686, 0.8122, 0.0684], ["O", 0.4725, 0.6476, 0.4208], ["O", 0.3008, 0.4641, 0.0306], ["Mg", 0.3393, 0.0031, 0.893], ["Mg", 0.6719, 0.1038, 0.4978], ["O", 0.789, 0.8818, 0.6454], ["O", 0.0545, 0.0733, 0.319], ["Mg", 0.1408, 0.0833, 0.1642], ["Mg", 0.5178, 0.1918, 0.0377], ["Mg", 0.9516, 0.1449, 0.4388], ["O", 0.3286, 0.7278, 0.0685], ["O", 0.4678, 0.1671, 0.1938], ["O", 0.3378, 0.4246, 0.7926], ["O", 0.5307, 0.5712, 0.1745], ["O", 0.5617, 0.7807, 0.0008], ["O", 0.5495, 0.4763, 0.5969]]}, "structure_after_r2scan": {"lattice_angstrom": [[11.49, 0.106, 0.046], [0.106, 11.701, 0.112], [0.046, 0.112, 11.495]], "sites_fractional": [["O", 0.2729, 0.0291, 0.2819], ["Mg", 0.0945, 0.3044, 0.2939], ["O", 0.0708, 0.4074, 0.6075], ["Ga", 0.1377, 0.2615, 0.5823], ["O", 0.1227, 0.6391, 0.4686], ["O", 0.7195, 0.4709, 0.837], ["O", 0.1314, 0.8295, 0.2449], ["O", 0.4305, 0.1121, 0.7595], ["Ga", 0.4426, 0.5297, 0.3072], ["Ga", 0.861, 0.8984, 0.488], ["O", 0.0696, 0.4633, 0.3359], ["O", 0.138, 0.3306, 0.9223], ["O", 0.9635, 0.4407, 0.0958], ["O", 0.7541, 0.7012, 0.8244], ["Mg", 0.3915, 0.517, 0.6562], ["O", 0.5176, 0.8976, 0.5302], ["Ga", 0.7012, 0.3172, 0.9085], ["O", 0.1791, 0.2461, 0.165], ["Ga", 0.3767, 0.1182, 0.6069], ["Ga", 0.6717, 0.4265, 0.688], ["Ga", 0.8359, 0.5695, 0.8917], ["Mg", 0.8399, 0.1054, 0.0069], ["Mg", 0.7957, 0.7036, 0.3397], ["Mg", 0.8808, 0.8578, 0.9707], ["Ga", 0.5852, 0.1479, 0.7801], ["Ga", 0.2807, 0.8733, 0.2989], ["O", 0.028, 0.9022, 0.4937], ["Ga", 0.0247, 0.9186, 0.3283], ["Mg", 0.6069, 0.8503, 0.6648], ["Ga", 0.6115, 0.935, 0.9729], ["O", 0.687, 0.1018, 0.6667], ["O", 0.481, 0.3859, 0.3543], ["O", 0.2758, 0.0094, 0.5657], ["O", 0.962, 0.4706, 0.8445], ["Ga", 0.5999, 0.6077, 0.5021], ["O", 0.9477, 0.6412, 0.6938], ["O", 0.1971, 0.2628, 0.4272], ["O", 0.1853, 0.0497, 0.8116], ["O", 0.8214, 0.0472, 0.4691], ["Ga", 0.1395, 0.4831, 0.4764], ["Mg", 0.6497, 0.4035, 0.3871], ["O", 0.1896, 0.6428, 0.8534], ["O", 0.1199, 0.6435, 0.1204], ["O", 0.6454, 0.6938, 0.6221], ["Ga", 0.0968, 0.0091, 0.9379], ["Ga", 0.5295, 0.1718, 0.3306], ["Mg", 0.5383, 0.7403, 0.1802], ["Mg", 0.9023, 0.4529, 0.2771], ["O", 0.01, 0.0831, 0.0459], ["Mg", 0.1968, 0.0872, 0.4208], ["O", 0.7394, 0.3969, 0.2284], ["O", 0.0544, 0.8551, 0.9513], ["O", 0.8736, 0.8768, 0.31], ["Mg", 0.3604, 0.3269, 0.4654], ["O", 0.4631, 0.1783, 0.4846], ["Mg", 0.0902, 0.6401, 0.2975], ["O", 0.4876, 0.6016, 0.8904], ["O", 0.2905, 0.5782, 0.28], ["Mg", 0.2039, 0.4823, 0.8721], ["Mg", 0.0425, 0.727, 0.8361], ["O", 0.9288, 0.6778, 0.9645], ["Mg", 0.3013, 0.6495, 0.4643], ["Ga", 0.4135, 0.7356, 0.942], ["Mg", 0.0395, 0.7446, 0.5637], ["O", 0.0568, 0.1326, 0.5734], ["O", 0.77, 0.1244, 0.1667], ["O", 0.6003, 0.3079, 0.7712], ["O", 0.2872, 0.2515, 0.6368], ["Ga", 0.7717, 0.9931, 0.7529], ["O", 0.2361, 0.9817, 0.0456], ["O", 0.6272, 0.9329, 0.8124], ["O", 0.2789, 0.8087, 0.4365], ["O", 0.3757, 0.2535, 0.9619], ["O", 0.6081, 0.0263, 0.346], ["O", 0.5873, 0.366, 0.0201], ["Mg", 0.1242, 0.9904, 0.6582], ["O", 0.7471, 0.9249, 0.0561], ["O", 0.9159, 0.6237, 0.2454], ["O", 0.7285, 0.5793, 0.0307], ["Ga", 0.2491, 0.3082, 0.0439], ["Ga", 0.9824, 0.3535, 0.9631], ["O", 0.3499, 0.6898, 0.6341], ["O", 0.6545, 0.7992, 0.2916], ["Ga", 0.633, 0.656, 0.9213], ["O", 0.358, 0.8373, 0.8321], ["O", 0.2967, 0.4781, 0.514], ["O", 0.9211, 0.2816, 0.3328], ["O", 0.8511, 0.2707, 0.9479], ["Mg", 0.3179, 0.2609, 0.8019], ["Ga", 0.7847, 0.24, 0.2607], ["Ga", 0.5437, 0.8847, 0.3716], ["O", 0.122, 0.8176, 0.6989], ["Mg", 0.3586, 0.8582, 0.5642], ["Ga", 0.9702, 0.5983, 0.0971], ["Ga", 0.6476, 0.4731, 0.121], ["Ga", 0.8018, 0.7107, 0.6526], ["O", 0.6715, 0.2368, 0.3842], ["O", 0.7091, 0.5588, 0.3982], ["O", 0.4774, 0.0155, 0.0045], ["Mg", 0.4461, 0.4334, 0.9288], ["Ga", 0.2561, 0.7422, 0.7506], ["O", 0.8123, 0.4274, 0.6139], ["O", 0.8631, 0.7357, 0.4984], ["Ga", 0.9424, 0.4764, 0.6819], ["O", 0.878, 0.9976, 0.863], ["O", 0.4363, 0.8672, 0.2448], ["Mg", 0.7428, 0.9646, 0.2303], ["Mg", 0.3877, 0.0218, 0.1522], ["O", 0.654, 0.1542, 0.9264], ["Ga", 0.2699, 0.5869, 0.1226], ["Mg", 0.1696, 0.8127, 0.0718], ["O", 0.4709, 0.6431, 0.415], ["O", 0.2985, 0.4644, 0.0316], ["Mg", 0.3402, 0.0021, 0.8912], ["Mg", 0.6681, 0.1014, 0.4972], ["O", 0.7891, 0.8771, 0.6455], ["O", 0.0526, 0.0732, 0.3204], ["Mg", 0.1373, 0.0846, 0.1637], ["Mg", 0.5212, 0.191, 0.0372], ["Mg", 0.9482, 0.144, 0.4398], ["O", 0.3274, 0.7271, 0.0736], ["O", 0.4646, 0.1679, 0.1928], ["O", 0.3428, 0.4285, 0.7914], ["O", 0.5287, 0.5691, 0.1743], ["O", 0.5604, 0.7791, 0.0053], ["O", 0.5535, 0.4774, 0.5931]]}, "notes_on_the_results": {"known_limit": "Against 12 measured cases on GaN and SiC, ten of this method's conduction edges were within about 0.8 eV, as often high as low. MgO's was about 3 eV too low, and that of an oxide of Al and Ti 1.5 eV too high. So a change in the barrier for electrons between insulators was no better than predicting none. "}, "run_times": ["r²SCAN and HSE06 on the channel's crystal in our DFT code (4 atoms): 11 s on 16 vCPUs (Intel Xeon).", "melt, quench and vibrations of the glass with PET-MAD, 6 runs (126 atoms): 2,463 to 2,593 s each on 4 vCPUs (AMD EPYC).", "r²SCAN relaxation of the glass in our DFT code, 6 runs (126 atoms): 100 to 519 s each on 16 vCPUs (AMD EPYC).", "levels of the glass in our DFT code, once with HSE06 and twice with dielectric-dependent PBE0, 6 runs (126 atoms): 366 to 614 s each on 16 vCPUs (AMD EPYC, Intel Xeon).", "melt and quench of the insulator on the channel with PET-MAD, 10 runs (312 atoms): 720 to 2,148 s each on 16 vCPUs (AMD EPYC, Intel Xeon).", "r²SCAN relaxation of the stack in our DFT code, 10 runs (402 atoms): 338 to 691 s each on 16 vCPUs (AMD EPYC, Intel Xeon)."]}